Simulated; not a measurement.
{"formula": "RbLiUCl5", "space_group": "C2/c", "property": "orbital make-up of the electronic states", "method": {"name": "r²SCAN+U (U = 1 eV on uranium), with Löwdin's projections of the states", "program": "dft", "known_error": "We haven't tested it with a U on an f shell, and without a U another choice of orbitals often changes a share by 10 to 60% of itself, and typically moves a centre by 0.1 eV, or by 0.3 for an early metal's d and 0.7 for a metal's p."}, "notes": ["The DFT code projects the states on free atoms' orbitals, made orthogonal by Löwdin's method, and our own script averages over energy, so counts and shares are approximate.", "A shell's centre is the mean energy of the middle 80% of its filled states, over all its element's atoms, and its marks are the means around their 10% and 90% points. Its count includes its share of the bonds, so a formally empty shell has one too.", "Energies are from the valence-band top, and states are counted down to −12 eV, or −17 for Rb 4p, U 6d and Cl 3p. A shell may have gaps between its marks, so its centre is a mean and needn't be a level. Weight in a distant band can pull a mark far out, and the centre too.", "The U lowers the filled states of the shell that it acts on and raises the empty ones, so these figures depend on its size.", "In reality the 5f states of U are much changed by spin–orbit coupling and by correlation, which are left out, so their figures are only a rough guide.", "The shares of the highest filled and the lowest empty state are means over any states that are degenerate with them. Those within 0.3 eV can differ, since a flatter band nearby can outweigh that state.", "The rest of the states lies in shells that aren't named, such as most elements' outer s, or in no orbital, as between the atoms. Most metals' empty p shells aren't projected on, so their neighbours' counts and shares take in part of that weight.", "The d shell of U is wide enough to take in part of the neighbours' states, so its weight in the filled states can be too high.", "These states are calculated without spin–orbit coupling, which would split Rb 4p.", "The remaining notes are on the crystal's structure and ground state.", "The ground state's moments on uranium are the spins alone, without the orbital moments that spin–orbit coupling brings. The real moments on uranium, and their order, may be quite different, or they may vanish.", "In our tests on UO₂, CeO₂ and CeF₃, the gap in r²SCAN+U was about 1 to 3 eV too narrow (against the measured gaps in Chen and Kaltsoyannis, J. Phys. Chem. C 126, 11426, 2022; Lukens et al., Chemical Science, 2023; and Itoh et al., Journal of Luminescence, 2009).", "With spin–orbit coupling a gap in r²SCAN+U is usually too narrow, so it needn't be nearer the real one than the gap without.", "r²SCAN+U can choose the wrong magnetic order, or give one to a crystal that really has none."], "caution": "The crystal's structure or ground state is in some doubt; see the notes after the results.", "structure": {"cell": {"a": 9, "b": 12.27, "c": 10.2, "beta": 112.59}, "sites": [["Rb", "4e", 0, 0.3529, 0.25], ["Li", "4e", 0, 0.6891, 0.25], ["U", "4a", 0, 0, 0], ["Cl", "4e", 0, 0.089, 0.25], ["Cl", "8f", 0.1128, 0.2017, 0.6183], ["Cl", "8f", 0.1862, 0.4298, 0.9262]], "relaxed_in": "r²SCAN+U (U = 1 eV on uranium)", "starting_structure": "a calculated one from the Alexandria database"}, "values": {"filled_shells": {"Rb 4p": {"electrons_per_atom": 6.0, "centre_eV": -11.39, "lower_mark_eV": -11.4, "upper_mark_eV": -11.3}, "U 6d": {"electrons_per_atom": 1.6, "centre_eV": null, "lower_mark_eV": null, "upper_mark_eV": -3.9}, "U 5f": {"electrons_per_atom": 3.2, "centre_eV": -0.15, "lower_mark_eV": -2.2, "upper_mark_eV": 0.0}, "Cl 3p": {"electrons_per_atom": 5.5, "centre_eV": -4.03, "lower_mark_eV": -5.0, "upper_mark_eV": -3.4}}, "shares_within_0.3_eV_of_the_valence_band_top_percent": {"U 5f": 96, "Cl 3p": 4, "the rest": 1}, "shares_within_0.3_eV_of_the_conduction_band_bottom_percent": {"U 5f": 69, "U 6d": 22, "Cl 3p": 4, "the rest": 5}, "shares_of_the_highest_filled_state_percent": {"U 5f": 94, "Cl 3p": 6}, "shares_of_the_lowest_empty_state_percent": {"U 6d": 84, "Cl 3p": 5, "the rest": 11}, "other_spins_edge_below_the_valence_band_top_eV": 3.21, "other_spins_edge_above_the_conduction_band_bottom_eV": 0.48, "top_and_bottom_have_opposite_spins": false}, "ground_state": {"method": "r²SCAN+U", "program": "dft", "energy_above_hull_meV_per_atom": 51, "magnetic_order": "ferromagnetic", "kind_of_order_is_decided_in_this_method": false}, "notes_on_the_results": {"notes": ["Part of U 6d lies far down, among the s bands, which pull its lower mark down to −16.3 eV, and can pull its centre too, which comes out at −6.63 eV, so neither is given as a value.", "The highest energy at which Rb 4p holds most of the states is −11.31 eV, and the next band begins 5.30 eV above that.", "The remaining notes are on the crystal's structure and ground state.", "The magnetic order is undecided, since the lowest states are too close to rank with confidence.", "The electrons with a U may settle in several states, and this is the lowest that a search found in this cell."]}, "run_times": {"this_property": ["r²SCAN+U single point with density of states (16 atoms, 48 k-points, 384-point k-mesh for the density of states, spin-polarised): 46 s on 16 vCPUs (AMD EPYC)."]}}